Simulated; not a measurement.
{"formula": "MgAu2Zn2Ga2", "space_group": "C2/m", "property": "Bader charges", "method": {"name": "r²SCAN, with Bader's analysis of the density", "program": "our DFT code", "known_error": "In our tests on over 100 crystals, our DFT code's and VASP's mean charges of an element differed by 0.01 e in the median, and by about 0.3 e at most, in perchlorates, where our DFT code's match a calculation with all the electrons."}, "notes": ["A Bader charge is not an oxidation state: in a salt it's usually smaller, and in an alloy it also counts how the atoms share the space.", "Our own script averages the atoms' charges, and gives any maximum of the density on a bond between two like atoms of a non-metal or metalloid to those atoms.", "Electrons between the atoms, as in an electride, count as an atom's unless the density has a maximum there.", "The values leave out spin–orbit coupling."], "structure": {"cell": {"a": 7.596, "b": 4.389, "c": 7.646, "beta": 108.96}, "sites": [["Mg", "2a", 0, 0, 0], ["Au", "4i", 0.2545, 0, 0.7615], ["Zn", "4i", 0.1325, 0, 0.4], ["Ga", "4i", 0.3984, 0, 0.1966]], "relaxed_in": "r²SCAN", "starting_structure": "a calculated one from the Alexandria database"}, "values": {"mean_charges_e": {"Mg": 1.63, "Au": -1.39, "Zn": 0.39, "Ga": 0.18}, "mean_basin_volumes_Å3": {"Mg": 5.9, "Au": 25.4, "Zn": 14.8, "Ga": 17.1}}, "ground_state": {"method": "r²SCAN", "program": "our DFT code", "energy_above_hull_meV_per_atom": 66, "magnetic_order": "none"}, "notes_on_the_results": {"notes": ["The remaining notes are on the crystal's structure and ground state.", "The crystal's structure is within 0.1 Å of space group R-3m."]}, "run_times": {"this_property": ["Our DFT code, r²SCAN single point with Bader charges (7 atoms, 726 k-points): 39 s on 4 vCPUs (AMD EPYC)."]}}